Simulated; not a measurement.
{"formula": "Y4ScIn", "space_group": "P2_1/m", "property": "electric field gradients and quadrupole couplings", "method": {"name": "r²SCAN", "program": "dft", "known_error": "In our tests on 74 crystals, none a known magnet or with a U, 83 quadrupole couplings lay typically 10% from the measured ones, but small ones can be far off, and in four salts with nearly degenerate d orbitals Fe's Mössbauer splittings were mostly 1.6 to 3 times too large."}, "notes": ["The gradients are for atoms at rest. Vzz is the tensor's principal value of largest size. A coupling is the size of eQVzz/h, for the isotope's tabulated quadrupole moment Q (Stone, IAEA, INDC(NDS)-0833, 2021). A site's number counts its element's sites in the structure's order.", "Spin–orbit coupling is left out, which can move the gradients at and beside In. In our tests it moved some heavy elements' by next to nothing, and Bi's in Bi₂Se₃ by over half.", "The gradients are those of the magnetic state, whose order, uneven filling of the orbitals or slight distortion can give a site a gradient or an asymmetry that the structure's symmetry forbids. Where it makes a site's atoms differ, the largest is given. An NQR line leaves out the hyperfine field of that order, which would split it.", "The remaining notes are on the crystal's structure and ground state.", "r²SCAN can give a metal moments that are too large, or that the real one lacks, and can choose the wrong order."], "caution": "Some of these results are doubtful; see the notes after them.", "structure": {"cell": {"a": 6.416, "b": 6.627, "c": 8.533, "beta": 99.55}, "sites": [["Y", "2e", 0.0806, 0.25, 0.3448], ["Y", "2e", 0.1596, 0.25, 0.9594], ["Y", "4f", 0.4133, 0.5023, 0.6816], ["Sc", "2e", 0.6652, 0.25, 0.9918], ["In", "2e", 0.8435, 0.25, 0.6395]], "relaxed_in": "r²SCAN", "starting_structure": "a calculated one from the Alexandria database"}, "values": {"sites": {"Y1": {"Vzz_1e21_V_per_m2": 4.16, "asymmetry": 0.69}, "Y2": {"Vzz_1e21_V_per_m2": 7.43, "asymmetry": 0.02}, "Y3": {"Vzz_1e21_V_per_m2": -2.65, "asymmetry": 0.7}, "Sc": {"Vzz_1e21_V_per_m2": 2.21, "asymmetry": 0.3, "isotope": "45Sc", "quadrupole_coupling_size_MHz": 11.8, "highest_NQR_line_MHz": 2.5}, "In": {"Vzz_1e21_V_per_m2": 3.77, "asymmetry": 0.44, "Vzz_axis": "at 43° to its shortest bond (to Y)", "isotope": "115In", "quadrupole_coupling_size_MHz": 70.4, "highest_NQR_line_MHz": 11.6}}}, "ground_state": {"method": "r²SCAN", "program": "dft", "energy_above_hull_meV_per_atom": 118, "magnetic_order": "ferromagnetic", "kind_of_order_is_decided_in_this_method": false}, "notes_on_the_results": {"notes": ["By Löwdin's projections, In's p orbital along the axis of Vzz holds 0.89 electrons, and the two across it 0.94 each on average. These counts move charge from anions to cations, so they compare only between sites with like neighbours, and to about 0.03 electron. In our tests an imbalance of under 0.2 electron followed the gradient poorly.", "At Y1, Y2, Y3 and Sc, a coarser mesh of k-points may change the gradient by up to a quarter, or by 0.04 × 10²¹ V/m² where it is small.", "The remaining notes are on the crystal's structure and ground state.", "The magnetic order is undecided, since the lowest states are too close to rank with confidence."]}, "run_times": {"this_property": ["r²SCAN single point with electric field gradients, 2 runs (12 atoms, spin-polarised): 66 s (280 k-points) and 2.3 min (540 k-points) on 16 vCPUs (Intel Xeon).", "r²SCAN single point (12 atoms, 280 k-points, spin-polarised): 65 s on 16 vCPUs (Intel Xeon).", "Together these used 72 vCPU-minutes."]}}